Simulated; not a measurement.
{"formula": "NbAuGaAl", "space_group": "Pmmm", "property": "relaxed structure and formation energy", "method": {"name": "r²SCAN", "program": "our DFT code", "known_error": "On alloys and other crystals with few anions or none in our tests, it missed measured formation enthalpies by 0.05 eV per atom and volumes by 1.5% on average. Its competing phases and elements may have used any of our builds. Put on one zero, their energies agreed within 0.13 meV per atom in nine of ten, but about one magnetic run in fifty ended in another state."}, "notes": ["A learned potential took the relaxation's first steps, and DFT finished it. No distortion of lower symmetry was looked for, except any that an order of spins or orbitals brings, so the crystal may be unstable against one.", "The values with spin–orbit coupling rest on a further run, with no atom moved. All the others leave it out. In our tests on six compounds, our DFT code and VASP differed by 0.01 eV per atom on average in the coupling's effect on the formation energy.", "The hull is built from a list of measured and predicted phases of these elements, in the same method. Most of those were relaxed by a learned potential and then loosely by DFT, which in a few left the potential's cell as it was.", "In our tests the cohesive energies of 22 transition metals missed by 0.4 eV per atom on average, and a compound carries its elements' errors in proportion.", "The states at the Fermi level are averaged over about 0.1 eV.", "The formation energy is relative to bcc Nb, fcc Au, α-Ga and fcc Al.", "Our list of phases has no other structure of this formula, so none was compared."], "structure": {"cell": {"a": 3.775, "b": 4.062, "c": 4.209}, "sites": [["Nb", "1a", 0, 0, 0], ["Au", "1g", 0, 0.5, 0.5], ["Ga", "1f", 0.5, 0.5, 0], ["Al", "1d", 0.5, 0, 0.5]], "relaxed_in": "r²SCAN", "before_relaxation": {"source": "a calculated one from the Alexandria database", "space_group": "Pmmm", "cell": {"a": 3.792, "b": 4.082, "c": 4.276}, "sites": [["Nb", "1a", 0, 0, 0], ["Au", "1g", 0, 0.5, 0.5], ["Ga", "1f", 0.5, 0.5, 0], ["Al", "1d", 0.5, 0, 0.5]]}}, "values": {"formation_energy_eV_per_atom": -0.38, "energy_above_hull_meV_per_atom": 35, "cohesive_energy_eV_per_atom": 4.45, "band_gap_eV": 0.0, "states_at_fermi_level_per_eV_per_atom": 0.22, "unenhanced_sommerfeld_coefficient_mJ_per_K2_per_mol_of_atoms": 0.52, "density_g_per_cm3": 9.94, "volume_Å3_per_atom": 16.14, "magnetic_order": "none", "formation_energy_with_spin_orbit_eV_per_atom": -0.396, "band_gap_with_spin_orbit_eV": 0.0, "states_at_fermi_level_with_spin_orbit_per_eV_per_atom": 0.24, "dimensions_of_bonding": 3, "is_polar": false, "nearest_neighbours_Å": {"Au–Al": 2.77, "Nb–Ga": 2.77}, "neighbours": {"Nb": "4 Ga at 2.77 Å, 4 Al at 2.83 Å and 4 Au at 2.92 Å [cuboctahedron]", "Au": "4 Al at 2.77 Å, 4 Ga at 2.83 Å and 4 Nb at 2.92 Å [cuboctahedron]", "Ga": "4 Nb at 2.77 Å, 4 Au at 2.83 Å and 4 Al at 2.92 Å [cuboctahedron]", "Al": "4 Au at 2.77 Å, 4 Nb at 2.83 Å and 4 Ga at 2.92 Å [cuboctahedron]"}, "shortest_distances_of_other_pairs_Å": {"Nb–Nb": 3.78, "Au–Au": 3.78, "Ga–Ga": 3.78, "Al–Al": 3.78}, "lowest_mixture_of_other_formulas": [{"formula": "Nb3Ga2", "space_group": "P4/mbm", "share_of_atoms": 0.312, "formation_energy_eV_per_atom": -0.449, "structure_is_from": "the Materials Project"}, {"formula": "Au7Al4", "space_group": "P2_1/m", "share_of_atoms": 0.275, "formation_energy_eV_per_atom": -0.349, "structure_is_from": "our own calculations"}, {"formula": "AuAl2", "space_group": "Fm-3m", "share_of_atoms": 0.225, "formation_energy_eV_per_atom": -0.483, "structure_is_from": "the Materials Project"}, {"formula": "NbGa2", "space_group": "Pnma", "share_of_atoms": 0.188, "formation_energy_eV_per_atom": -0.378, "structure_is_by_analogy": true}], "energy_above_that_mixture_meV_per_atom": 35}, "notes_on_the_results": {"notes": ["No lower state came from starting with parallel or opposed spins."]}, "run_times": {"relaxation_and_ground_state": ["The learned potential PET-MAD, first guess at the structure, which DFT may not use (4 atoms): 14 s on 4 vCPUs (AMD EPYC).", "Our DFT code, r²SCAN single point, 12 runs: from 6 s (4 atoms, 504 k-points, light settings) to 18 s (8 atoms, 280 k-points, spin-polarised, light settings) on 4 vCPUs (AMD EPYC), summing to 2.2 min.", "Our DFT code, r²SCAN relaxation (4 atoms, 560 k-points, 5 steps): 13 s on 4 vCPUs (AMD EPYC).", "Our DFT code, r²SCAN relaxation (4 atoms, 3,276 k-points, 5 steps): 16 s on 16 vCPUs (AMD EPYC).", "Our DFT code, r²SCAN single point with band energies (4 atoms, 672 k-points, bands at 524 k-points): 15 s on 4 vCPUs (AMD EPYC).", "Our DFT code, r²SCAN single point with density of states (4 atoms, 2,304 k-points): 23 s on 4 vCPUs (AMD EPYC).", "Our DFT code, r²SCAN+SOC single point with density of states (4 atoms, 2,304 k-points): 19 s on 16 vCPUs (AMD EPYC).", "Together these used 23 vCPU-minutes."]}}